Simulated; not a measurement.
{"formula": "NaF", "space_group": "Fm-3m", "property": "an insulator's quasiparticle gap, as photoemission measures it", "method": {"name": "a repeat of G₀W₀, starting from the crystal as relaxed in r²SCAN", "program": "VASP 6.6.1", "settings": {"start": "r²SCAN"}, "as_run": ["G₀W₀ was repeated only on a coarser k-mesh and with the smaller bases, with no estimate of the repeat's own error. The corrections for finer meshes and for the largest basis are our DFT code's in both results, and are unchecked."], "by_quantity": ["band gap, least direct gap: G₀W₀ from r²SCAN"], "the_first_calculation_in_general": "One step of many-body perturbation theory corrects a starting functional's band edges for screened exchange and correlation. Excitons, phonons and spin–orbit coupling, which usually lower absorption edges, are left out. Started from r²SCAN it averaged 0.1 eV above 24 simple solids' measured gaps, and started from HSE06 0.3, scattering by 0.2. From r²SCAN, shallow filled d levels left gaps too narrow, by 1.4 eV in CuCl and 0.5 in ZnO, probably partly because our basis is incomplete. Our DFT code calculates the quasiparticle levels. Our own scripts extrapolate them in plane waves and k-points, interpolate the corrections onto the crystal's denser bands, and for heavy atoms may estimate spin–orbit coupling from its effect in r²SCAN."}, "notes": ["VASP repeated G₀W₀ from r²SCAN on the ground state's structure, with its own PAW files, on 128 k-points. VASP also repeated the runs that extrapolate the basis, up to a cutoff of 400 eV in the screening, on a coarse mesh. The corrections for finer meshes and higher cutoffs are our DFT code's."], "caution": "Some of these results are doubtful; see the notes after them.", "structure": {"cell": {"a": 4.594}, "sites": [["Na", "4a", 0, 0, 0], ["F", "4b", 0.5, 0.5, 0.5]], "relaxed_in": "r²SCAN", "starting_structure": "a measured one from the Crystallography Open Database"}, "values": {"band_gap_by_G₀W₀_from_r²SCAN_in_eV": 11.8, "least_direct_gap_by_G₀W₀_from_r²SCAN_in_eV": 11.8, "excess_of_the_least_direct_gap_over_the_band_gap_by_G₀W₀_from_r²SCAN_in_eV": 0}, "notes_on_the_results": {"notes": ["Band gap by G₀W₀: 11.80 eV with VASP's runs in place of those of our DFT code, against 11.82 from our DFT code alone.", "G₀W₀ was repeated only on a coarser k-mesh and with the smaller bases, with no estimate of the repeat's own error. The corrections for finer meshes and for the largest basis are our DFT code's in both results, and are unchecked."]}, "run_times": {"this_calculation": ["VASP, G₀W₀@r²SCAN quasiparticle energies with their ground state, 4 runs (2 atoms): from 20 s (16 k-points, 64 bands, 100 eV screening cutoff) to 46 s (128 k-points, 64 bands, 100 eV screening cutoff) on 16 vCPUs, summing to 2.0 min."]}}